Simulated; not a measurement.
{"formula": "YCoZn", "space_group": "C2/m", "property": "electric field gradients and quadrupole couplings", "method": {"name": "r²SCAN", "program": "dft", "known_error": "In our tests on 74 crystals, none a known magnet or with a U, 83 quadrupole couplings lay typically 10% from the measured ones, but small ones can be far off, and in four salts with nearly degenerate d orbitals Fe's Mössbauer splittings were mostly 1.6 to 3 times too large."}, "notes": ["The gradients are for atoms at rest. Vzz is the tensor's principal value of largest size. A coupling is the size of eQVzz/h, for the isotope's tabulated quadrupole moment Q (Stone, IAEA, INDC(NDS)-0833, 2021).", "The gradients are those of the magnetic state, whose order, uneven filling of the orbitals or slight distortion can give a site a gradient or an asymmetry that the structure's symmetry forbids. Where it makes a site's atoms differ, the largest is given. An NQR line leaves out the hyperfine field of that order, which would split it.", "The remaining notes are on the crystal's structure and ground state.", "r²SCAN puts the magnetic metals Cr, Fe and Co too low in energy beside many of their compounds, so one that has been made can seem unstable, most of all where that element is among its competing phases.", "r²SCAN can give a metal moments that are too large, or that the real one lacks, and can choose the wrong order."], "caution": "Some of these results are doubtful; see the notes after them.", "values": {"sites": {"Y": {"Vzz_1e21_V_per_m2": 3.11, "asymmetry": 0.76}, "Co": {"Vzz_1e21_V_per_m2": 3.73, "asymmetry": 0.24, "Vzz_axis": "at 24° to its shortest bond (to Co)", "isotope": "59Co", "quadrupole_coupling_size_MHz": 37.9, "highest_NQR_line_MHz": 8.06}, "Zn": {"Vzz_1e21_V_per_m2": -3.04, "asymmetry": 0.08, "isotope": "67Zn", "quadrupole_coupling_size_MHz": 8.97, "highest_NQR_line_MHz": 2.69}}}, "structure": {"cell": {"a": 9.936, "b": 4.311, "c": 6.924, "beta": 133.22}, "sites": [["Y", "4i", 0.054, 0, 0.3046], ["Co", "4i", 0.3522, 0, 0.2929], ["Zn", "4i", 0.3265, 0, 0.8961]], "relaxed_in": "r²SCAN", "starting_structure": "a calculated one from the Alexandria database"}, "ground_state": {"method": "r²SCAN", "program": "dft", "energy_above_hull_meV_per_atom": 86, "magnetic_order": "ferromagnetic", "kind_of_order_is_decided_in_this_method": false}, "notes_on_the_results": {"notes": ["By Löwdin's projections, Co's d orbitals hold 7.90 electrons, and dxy + dx²−y² − (dxz + dyz)/2 − dz² is +0.18, with z along the axis of Vzz. These counts move charge from anions to cations, so they compare only between sites with like neighbours, and to about 0.03 electron. A positive imbalance makes Vzz more positive, but uneven p orbitals, which aren't counted, often outweigh it.", "At Y and Zn, a coarser mesh of k-points may change the gradient by up to a quarter, or by 0.04 × 10²¹ V/m² where it is small.", "The remaining notes are on the crystal's structure and ground state.", "The magnetic order is undecided, since the lowest states are too close to rank with confidence."]}, "run_times": {"this_property": ["r²SCAN single point with electric field gradients, 2 runs (6 atoms, spin-polarised): 78 s (1,944 k-points) and 2.5 min (4,000 k-points) on 16 vCPUs (AMD EPYC).", "r²SCAN single point (6 atoms, 864 k-points, spin-polarised): 44 s on 16 vCPUs (AMD EPYC).", "Together these used 73 vCPU-minutes."]}}